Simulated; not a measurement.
{"formula": "Sn5TeSe4", "space_group": "I4", "property": "band gap under pressure", "method": {"name": "r²SCAN+rVV10, from cells of slightly less and more volume with the shape and atoms relaxed, at 0 K", "program": "dft", "known_error": "In our tests of r²SCAN on nine mostly stiff crystals without moments, the gap's dE/d ln V was on average 1.0 eV from the measured one and its dE/dP 7 meV per GPa, though a soft crystal's error per GPa can be many times that."}, "notes": ["The remaining notes are on the crystal's structure and ground state.", "The ground state's two gaps alone don't show whether spin–orbit coupling has inverted the bands.", "With spin–orbit coupling a gap in r²SCAN+rVV10 is usually too narrow, unless the bands are inverted, so it needn't be nearer the real one than the gap without."], "caution": "Some of these results are doubtful; see the notes after them.", "structure": {"cell": {"a": 9.589, "c": 6.144}, "sites": [["Sn", "2a", 0, 0, 0], ["Sn", "8c", 0.1083, 0.3071, 0.5275], ["Te", "2a", 0, 0, 0.489], ["Se", "8c", 0.1074, 0.2948, 0.9859]], "relaxed_in": "r²SCAN+rVV10", "starting_structure": "a calculated one from the Alexandria database"}, "values": {"gap_slope_with_pressure_meV_per_GPa": -124, "gap_slope_with_log_volume_eV": 4.81, "least_direct_gap_slope_with_log_volume_eV": 4.65, "hydrostatic_bulk_modulus_GPa": 38.8}, "ground_state": {"method": "r²SCAN+rVV10", "program": "dft", "energy_above_hull_meV_per_atom": 44, "band_gap_eV": 0.45, "band_gap_with_spin_orbit_eV": 0.28, "magnetic_order": "none"}, "notes_on_the_results": {"notes": ["With 2% less and more volume (steps of 0.02 in ln V), and the shape and atoms relaxed, the pressure changes by +0.82 and −0.73 GPa, which is a bulk modulus of 38.8 GPa. Each 1% of volume changes a by 0.29% and c by 0.43%.", "The r²SCAN+rVV10 gap changes by −96 meV when squeezed and by +97 meV when stretched, so dE/d ln V is 4.81 eV and dE/dP is −124.2 meV per GPa.", "The least direct gap changes by −94 meV when squeezed and by +92 meV when stretched, so its dE/d ln V is 4.65 eV and its dE/dP is −119.9 meV per GPa.", "Spin–orbit coupling may invert the bands, and these values, which leave it out, could then be far off.", "The remaining notes are on the crystal's structure and ground state.", "In r²SCAN+rVV10, a gap as narrow as this crystal's is often half the real one, or less."]}, "run_times": {"this_property": ["r²SCAN+rVV10 relaxation in a fixed cell, 5 runs (10 atoms, 160 k-points): from 11 s (3 steps) to 24 s (6 steps) on 16 vCPUs (AMD EPYC), summing to 91 s.", "r²SCAN+rVV10 single point with band energies, 3 runs (10 atoms, 96 k-points, bands at 42 k-points): 8 to 10 s each on 16 vCPUs (AMD EPYC), summing to 27 s.", "Together these used 31 vCPU-minutes."]}}